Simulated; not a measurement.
{"formula": "AgNiPdF6", "space_group": "P4_2nm", "property": "relaxed structure and formation energy", "method": {"name": "r²SCAN+U (U = 2.4 eV on Ni)", "program": "dft", "known_error": "On oxides and halides with a U in our tests, it missed measured formation enthalpies by 0.03 eV per atom and volumes by 1% on average. Its competing phases and elements may have used any of our builds. Put on one zero, their energies agreed within 0.13 meV per atom in nine of ten, but about one magnetic run in fifty ended in another state."}, "notes": ["A learned potential took the relaxation's first steps, and DFT finished it. No distortion of lower symmetry was looked for, except any that an order of spins or orbitals brings, so the crystal may be unstable against one.", "The hull is built from a list of measured and predicted phases of these elements, in the same method. Most of those were relaxed by a learned potential and then loosely by DFT, which in a few left the potential's cell as it was.", "The energies of the metals with a U, and of O₂, F₂ and Cl₂, each have a shift that is fitted to measured formation enthalpies.", "In our tests on fluorides of Cr and Co, the method favoured the metal's higher valence by about 0.2 eV per metal atom, which bears on the energy above the hull.", "A label such as F1 counts that element's sites, in the structure's order.", "The formation energy is relative to fcc Ag, Ni's fitted energy, fcc Pd (ferromagnetic in r²SCAN, unlike the real metal; the moments lower that metal by about 10 meV per Pd atom) and F₂'s fitted energy.", "Our list of phases has no other structure of this formula, so none was compared.", "r²SCAN+U can choose the wrong magnetic order, or give one to a crystal that really has none."], "caution": "Some of these results are doubtful; see the notes after them.", "structure": {"cell": {"a": 4.843, "c": 10.087}, "sites": [["Ag", "2a", 0, 0, 0], ["Ni", "2a", 0, 0, 0.335], ["Pd", "2a", 0, 0, 0.6712], ["F", "4c", 0.1863, 0.1863, 0.4976], ["F", "4c", 0.1957, 0.1957, 0.186], ["F", "4c", 0.2127, 0.2127, 0.8257]], "relaxed_in": "r²SCAN+U (U = 2.4 eV on Ni)", "before_relaxation": {"source": "a calculated one from the Alexandria database", "space_group": "P4_2nm", "cell": {"a": 4.965, "c": 10.083}, "sites": [["Ag", "2a", 0, 0, 0], ["Ni", "2a", 0, 0, 0.3337], ["Pd", "2a", 0, 0, 0.6702], ["F", "4c", 0.1811, 0.1811, 0.4964], ["F", "4c", 0.207, 0.207, 0.1808], ["F", "4c", 0.2154, 0.2154, 0.823]]}}, "values": {"formation_energy_eV_per_atom": -1.66, "energy_above_hull_meV_per_atom": 72, "band_gap_eV": 0.0, "states_at_fermi_level_per_eV_per_atom": 0.18, "unenhanced_sommerfeld_coefficient_mJ_per_K2_per_mol_of_atoms": 0.42, "density_g_per_cm3": 5.43, "volume_Å3_per_atom": 13.15, "magnetic_order": "ferrimagnetic", "kind_of_order_is_decided_in_this_method": false, "net_moment_μB_per_formula_unit": 1.0, "dimensions_of_bonding": 3, "is_polar": true, "nearest_neighbours_Å": {"Ni–F": 1.97, "Pd–F": 2.09, "Ag–F": 2.15}, "neighbours": {"Ag": "6 F (2 at 2.15, 2 at 2.28 and 2 at 2.31 Å) [AgF₆ octahedron, angles 71 to 105°]", "Ni": "6 F (2 at 1.97, 2 at 2.01 and 2 at 2.08 Å) [NiF₆ octahedron, angles 76 to 100°]", "Pd": "6 F (2 at 2.09, 2 at 2.13 and 2 at 2.17 Å) [PdF₆ octahedron, angles 72 to 101°]", "F1": "1 Ni at 2.08 Å, 1 Ag at 2.15 Å and 1 Pd at 2.17 Å", "F2": "1 Ni at 2.01 Å, 1 Pd at 2.09 Å and 1 Ag at 2.31 Å", "F3": "1 Ni at 1.97 Å, 1 Pd at 2.13 Å and 1 Ag at 2.28 Å"}, "shortest_distances_of_other_pairs_Å": {"Ag–Pd": 3.32, "Ag–Ni": 3.38, "Ni–Pd": 3.39}, "lowest_mixture_of_other_formulas": [{"formula": "Ag2PdF6", "space_group": "P4_2/mnm", "share_of_atoms": 0.5, "formation_energy_eV_per_atom": -1.449, "structure_is_from": "OQMD"}, {"formula": "NiF2", "space_group": "P4_2/mnm", "share_of_atoms": 0.333, "formation_energy_eV_per_atom": -2.309, "structure_is_from": "the Materials Project"}, {"formula": "PdF2", "space_group": "Pa-3", "share_of_atoms": 0.167, "formation_energy_eV_per_atom": -1.426, "structure_is_from": "the Materials Project"}], "energy_above_that_mixture_meV_per_atom": 72}, "notes_on_the_results": {"notes": ["The states at the Fermi level are averaged over about 0.1 eV. Its bands overlap so little that this average may be what gives it most of them, so they and the Sommerfeld coefficient are only rough.", "Through its 6 F, Ag shares edges with 1 Ni and 1 Pd, and corners with 4 Ni and 4 Pd. Through its 6 F, Ni shares edges with 1 Ag and 1 Pd, and corners with 4 Ag and 4 Pd. Through its 6 F, Pd shares edges with 1 Ag and 1 Ni, and corners with 4 Ag and 4 Ni.", "The PdF₂ in the mixture lies 2 meV per atom below its usual form, which is in space group P4_2/mnm (COD 2310524).", "The magnetic order is undecided, since the lowest states are too close to rank with confidence.", "Occupations of the d shells' natural orbitals, out of 1 for each spin, with U = 2.4 eV on Ni: Ni, majority 1.00 × 3, 0.99 × 2 and minority 1.00 × 2, 0.99, 0.11, 0.10.", "The electrons with a U may settle in several states, and this is the lowest that a search found in this cell.", "It has no gap, as the valence and conduction bands overlap, by at least 0.08 eV.", "The crystal comes out as a metal with its U, which suits insulators: a U favours moments, and an order of charges or orbitals that would open a gap can be missed."]}, "run_times": {"relaxation_and_ground_state": ["The learned potential PET-OMat, first guess at the structure, which DFT may not use (18 atoms): 9 s on 4 vCPUs (AMD EPYC).", "r²SCAN+U single point, 10 runs (18 atoms): from 14 s (32 k-points, spin-polarised, light settings) to 35 s (150 k-points, spin-polarised, light settings) on 4 vCPUs (AMD EPYC), summing to 4.3 min.", "r²SCAN+U single point, 35 runs (spin-polarised): from 13 s (36 atoms, 75 k-points, light settings) to 45 s (18 atoms, 384 k-points) on 16 vCPUs (AMD EPYC), summing to 13 min.", "r²SCAN+U search for the lowest filling of the orbitals, 2 runs (18 atoms, 18 k-points, spin-polarised, light settings): 20 to 69 s each on 4 vCPUs (AMD EPYC).", "r²SCAN+U relaxation, 4 runs (18 atoms, 192 k-points, spin-polarised): from 32 s (5 steps) to 51 s (8 steps) on 16 vCPUs (AMD EPYC), summing to 2.6 min.", "r²SCAN+U single point with band energies, 4 runs (18 atoms, 384 k-points, spin-polarised): from 25 s (bands at 7 k-points) to 62 s (bands at 308 k-points) on 16 vCPUs (AMD EPYC), summing to 2.7 min.", "Together these used 5.2 vCPU-hours."]}}